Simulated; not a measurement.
{"series": "O at the asymmetric 33.6° boundary (-2 -13 5)/(-3 -3 2) (Σ33) of Mo (bcc)", "what_changes": "the coverage", "about": "These values are gathered from the members' own records, and the series may have further members that aren't given here. A pair of members is compared in the methods that have both. The methods disagree on it if two put it in opposite orders, each by more than any stated margin, and it's otherwise too close to tell if one is within that margin. Signs are counted likewise. A percentage is null where the mean size is within the margin. Agreement between methods doesn't show that they're right.", "quantities": [{"quantity": "the added specific resistance at 300 K, in fΩ m²", "methods_and_checks": ["Plane-wave DFT, of one flat boundary in a small repeat, which r²SCAN relaxed from learned potentials' proposals. Clean, it has about 0.84 fΩ m² in r²SCAN. A resistance is from the Landauer transmission, and leaves out the perfect crystals' ballistic one. We found no usable measurement of what a known amount of an impurity adds to a boundary's resistance. On elemental metals' clean boundaries this method missed its lab check, as in earlier studies, since real polycrystals resisted up to several times as much. These energies haven't been compared with measurements."], "members": [{"member": "1.43 per nm²", "r²SCAN": 0.096, "PBEsol": 0.087, "LAK": 0.104}, {"member": "2.86 per nm²", "r²SCAN": 0.134, "PBEsol": 0.124, "LAK": 0.14}, {"member": "5.73 per nm²", "note": "Fewer than two of the independent searches ended on a form that r²SCAN puts within 0.03 J/m² of this one, so a lower one may well exist.", "r²SCAN": 0.302, "PBEsol": 0.278, "LAK": 0.322}], "agreement": {"margin": 0.01, "all methods": {"on_each_member's_sign": {"agree": 3, "disagree": 0}, "on_each_pair's_order": {"agree": 3, "disagree": 0}}, "PBEsol against r²SCAN": {"on_each_member's_sign": {"agree": 3, "disagree": 0}, "on_each_pair's_order": {"agree": 3, "disagree": 0}, "mean_difference": -0.0143, "mean_absolute_difference_as_percent_of_the_mean_size": 8.1, "mean_absolute_difference_in_changes_between_members_as_percent_of_their_mean_size": 7.3}, "LAK against r²SCAN": {"on_each_member's_sign": {"agree": 3, "disagree": 0}, "on_each_pair's_order": {"agree": 3, "disagree": 0}, "mean_difference": 0.0113, "mean_absolute_difference_as_percent_of_the_mean_size": 6.4, "mean_absolute_difference_in_changes_between_members_as_percent_of_their_mean_size": 6.8}}}, {"quantity": "the segregation energy from the bulk, in eV for each guest, which favours the boundary if negative", "methods_and_checks": ["Plane-wave DFT, of one flat boundary in a small repeat, which r²SCAN relaxed from learned potentials' proposals. Clean, it has about 0.84 fΩ m² in r²SCAN. A resistance is from the Landauer transmission, and leaves out the perfect crystals' ballistic one. We found no usable measurement of what a known amount of an impurity adds to a boundary's resistance. On elemental metals' clean boundaries this method missed its lab check, as in earlier studies, since real polycrystals resisted up to several times as much. These energies haven't been compared with measurements."], "members": [{"member": "1.43 per nm²", "r²SCAN": -2.64, "PBEsol": -2.61, "RPBE": -2.49}, {"member": "2.86 per nm²", "r²SCAN": -2.81, "PBEsol": -2.79, "RPBE": -2.65}, {"member": "5.73 per nm²", "note": "Fewer than two of the independent searches ended on a form that r²SCAN puts within 0.03 J/m² of this one, so a lower one may well exist.", "r²SCAN": -2.78, "PBEsol": -2.71, "RPBE": -2.66}], "agreement": {"margin": 0.1, "all methods": {"on_each_member's_sign": {"agree": 3, "disagree": 0}, "on_each_pair's_order": {"agree": 1, "disagree": 0, "too_close_to_tell": 2}}, "PBEsol against r²SCAN": {"on_each_member's_sign": {"agree": 3, "disagree": 0}, "on_each_pair's_order": {"agree": 1, "disagree": 0, "too_close_to_tell": 2}, "mean_difference": 0.04, "mean_absolute_difference_as_percent_of_the_mean_size": 1.5, "mean_absolute_difference_in_changes_between_members_as_percent_of_their_mean_size": 29.4}, "RPBE against r²SCAN": {"on_each_member's_sign": {"agree": 3, "disagree": 0}, "on_each_pair's_order": {"agree": 2, "disagree": 0, "too_close_to_tell": 1}, "mean_difference": 0.143, "mean_absolute_difference_as_percent_of_the_mean_size": 5.2, "mean_absolute_difference_in_changes_between_members_as_percent_of_their_mean_size": 23.5}}}]}